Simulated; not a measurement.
{"formula": "InGa2SnS6", "space_group": "C2/c", "property": "Bader charges", "method": {"name": "r²SCAN, with Bader's analysis of the density", "program": "our DFT code", "known_error": "In our tests on over 100 crystals, our DFT code's and VASP's mean charges of an element differed by 0.01 e in the median, and by about 0.3 e at most, in perchlorates, where our DFT code's match a calculation with all the electrons."}, "notes": ["Sites are numbered by element in the order of the structure's list, and are given only where an element's atoms differ by 0.05 e or more.", "A Bader charge is not an oxidation state: in a salt it's usually smaller, and in an alloy it also counts how the atoms share the space.", "Our own script averages the atoms' charges, and gives any maximum of the density on a bond between two like atoms of a non-metal or metalloid to those atoms.", "Electrons between the atoms, as in an electride, count as an atom's unless the density has a maximum there.", "The values leave out spin–orbit coupling."], "values": {"mean_charges_e": {"In": 1.47, "Ga": 1.34, "Sn": 1.4, "S": -0.93}, "charges_of_unlike_sites_e": {"S1": -0.94, "S2": -0.89, "S3": -0.95}, "mean_basin_volumes_Å3": {"In": 15.5, "Ga": 12.8, "Sn": 17.9, "S": 27.4}}, "structure": {"cell": {"a": 12.229, "b": 11.54, "c": 6.473, "beta": 101.7}, "sites": [["In", "4e", 0, 0.2222, 0.25], ["Ga", "8f", 0.187, 0.0884, 0.7975], ["Sn", "4e", 0, 0.6, 0.25], ["S", "8f", 0.1199, 0.406, 0.1413], ["S", "8f", 0.13, 0.2512, 0.6126], ["S", "8f", 0.1344, 0.0774, 0.1156]], "relaxed_in": "r²SCAN", "starting_structure": "a calculated one from the Alexandria database"}, "ground_state": {"method": "r²SCAN", "program": "our DFT code", "energy_above_hull_meV_per_atom": 86, "magnetic_order": "none"}, "run_times": {"this_property": ["Our DFT code, r²SCAN single point with Bader charges (20 atoms, 224 k-points): 28 s on 16 vCPUs (AMD EPYC)."]}}